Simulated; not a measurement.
{"formula": "Cs4NaU3O12", "space_group": "Im-3m", "property": "optical response and colour of a metal", "method": {"name": "r²SCAN", "program": "dft", "known_error": "In our tests on 21 metals, its reflectance near 633 nm missed the measured one by 4 percentage points in the median, but by 19 to 28 in copper, TiN and AuAl₂, and in an earlier test by 38 in VN."}, "notes": ["The spectrum is that of independent particles, without local fields or spin–orbit coupling. The free electrons' damping isn't calculated, but taken as 0.1 eV. The transitions between bands are smeared by 0.1 eV, and their lifetimes, which would smooth peaks and dips, are left out.", "A reflectance is a flat surface's at normal incidence, and the colour is that of its mirror reflection in daylight. They and ε are means over polarisations. The film is free-standing and has that mean ε, and the sunlight is AM1.5G. The sphere is far smaller than the wavelength, and a value for a range is a mean over photon energy.", "These are the figures of the magnetic order that is given, and can change much with that order. The plasma energy and colour can be far off if the moments are false. Correlation, which makes the electrons of a narrow f band heavier, is left out, so the real plasma energies are probably lower. r²SCAN misplaces the f levels of uranium, so the transitions from or to them are unreliable.", "The lowest plasmon is taken as the first energy at which ε₁ rises through zero with an ε₂ under 2, or under 5 if that zero is sharp. The strongest peak of energy loss can lie far higher.", "The remaining notes are on the crystal's structure and ground state.", "Without a U, r²SCAN can turn an insulating oxide or halide with moments into a metal.", "r²SCAN can give a metal moments that are too large, or that the real one lacks, and can choose the wrong order."], "caution": "The crystal's structure or ground state is in some doubt; see the notes after the results.", "values": {"unscreened_plasma_energy_of_free_electrons_eV": 0.66, "lowest_plasmon_eV": 0.68, "interband_onset_eV": null, "width_of_clear_window_above_plasmon_eV": 0.0, "reflectance_percent": {"450 nm": 19, "550 nm": 15, "633 nm": 13, "650 nm": 12}, "permittivity_at_633_nm": {"ε1": 4.4, "ε2": 0.07}, "interband_ε2": {"0.5 eV": 6.6, "0.75 eV": 1.3, "1 eV": 0.78, "1.25 eV": 0.4, "1.5 eV": 0.19, "2 eV": 0.06, "3 eV": 2.8, "5 eV": 2.7}, "colour_CIELAB": {"L*": 45, "a*": -2, "b*": -8, "C*": 8}, "sunlight_absorbed_by_an_opaque_piece_percent": 87, "daylight_through_a_10_nm_film_percent": 93, "absorption_of_a_small_sphere_in_water_um2_per_um3": {"400 to 700 nm": 3.0, "700 to 1350 nm": 1.3}, "mean_interband_ε2_from_800_to_2500_nm": 1.2}, "structure": {"cell": {"a": 8.908}, "sites": [["Cs", "8c", 0.25, 0.25, 0.25], ["Na", "2a", 0, 0, 0], ["U", "6b", 0, 0.5, 0.5], ["O", "12d", 0.25, 0, 0.5], ["O", "12e", 0.2885, 0, 0]], "relaxed_in": "r²SCAN", "starting_structure": "a calculated one from the Alexandria database"}, "ground_state": {"method": "r²SCAN", "program": "dft", "energy_above_hull_meV_per_atom": 41, "magnetic_order": "ferromagnetic"}, "notes_on_the_results": {"notes": ["The mean ε₁ first rises through zero at 0.13 eV, but with an ε₂ of 29 that is too damped to count as a plasmon. The lowest zero that is sharp, or has little loss, is the plasmon at 0.68 eV.", "Up to 8 eV, the mean ε₂ of the transitions between bands has local peaks of 2.8 at 3.2 eV, 2.7 at 5.0 eV and 3.5 at 6.6 eV. It is already over 1 at 0.3 eV, the lowest energy that is looked at, so no onset is given. But it falls under 1 higher up. Counting only energies below 5 eV, it stays there longest from 0.94 eV, and that stretch ends at 2.70 eV. It is over 1 at the plasmon, so no clear window, in which it would stay under 1, opens there.", "Between 0.5 and 5 eV, a small sphere of it in water absorbs with its most prominent peak at 0.61 eV, where its cross-section for each volume is 14 μm² per μm³ and ε is −1.3 + 3.2i. By 5 eV that cross-section has risen further, to 23. The sphere's plasmon needs ε₁ near −3.5 and a small ε₂.", "The remaining notes are on the crystal's structure and ground state.", "The ground state's Fermi level lies less than 0.1 eV below a gap of about 2.2 eV, with 1 hole between them for every 20 atoms. A functional without exact exchange, or a high symmetry, can spread out a carrier that the real crystal traps.", "The moments vanish in a run with spin–orbit coupling, so the magnetic order that is given may exist only without it."]}, "run_times": {"this_property": ["r²SCAN single point with independent-particle optics (20 atoms, 7×7×7 k-mesh, 140 empty bands, k·p interpolation between the k-points, spin-polarised): 16 min on 16 vCPUs (Intel Xeon)."]}}